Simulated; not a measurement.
{"formula": "K2ReBr5Cl", "space_group": "I4mm", "property": "band gap", "method": {"name": "HSE06, without phonons or spin–orbit coupling", "program": "dft", "known_error": "In our one test on a magnet of a 4d or 5d metal HSE06's gap was about 2 eV wider than the measured one, and in 44 magnetic insulators of 3d metals it missed by 0.7 eV on average."}, "notes": ["Whether the gap is direct is judged in the zone of the magnetic cell, which is twice as large as the crystal's primitive cell and folds its bands.", "Excitations within a partly filled d shell can absorb light far below this gap.", "Spin–orbit coupling, which is left out, may change this gap.", "The remaining notes are on the crystal's structure and ground state.", "The magnetic orders were compared without spin–orbit coupling, which is strong on Re, and can change which is lowest.", "r²SCAN+rVV10 can choose the wrong magnetic order, or give one to a crystal that really has none."], "values": {"band_gap_eV": 2.57, "gap_type": "indirect", "least_direct_gap_eV": 2.82, "band_gap_with_spin_orbit_eV": null}, "structure": {"cell": {"a": 7.276, "c": 10.074}, "sites": [["K", "4b", 0, 0.5, 0], ["Re", "2a", 0, 0, 0.2484], ["Br", "2a", 0, 0, 0.4968], ["Br", "8c", 0.2443, 0.2443, 0.2499], ["Cl", "2a", 0, 0, 0.0139]], "relaxed_in": "r²SCAN+rVV10", "starting_structure": "a calculated one from the Alexandria database"}, "ground_state": {"method": "r²SCAN+rVV10", "program": "dft", "energy_above_hull_meV_per_atom": 6, "band_gap_eV": 1.57, "band_gap_with_spin_orbit_eV": 1.4, "magnetic_order": "antiferromagnetic"}, "notes_on_the_results": {"notes": ["HSE06 with spin–orbit coupling isn't set up here for magnets. The change that the coupling makes in r²SCAN+rVV10 would leave a gap of 2.40 eV, but what it does to this partly filled shell there needn't hold in HSE06."]}, "run_times": {"this_property": ["HSE06 single point with band energies (18 atoms, 16 k-points, bands at 3 k-points, spin-polarised): 43 s on 16 vCPUs (Intel Xeon)."]}}